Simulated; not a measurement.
{"series": "Rh on Cd's site in different crystals", "what_changes": "the host, in order of its band gap", "about": "These values are gathered from the members' own records, and the series may have further members that aren't given here. A pair of members is compared in the methods that have both. The methods disagree on it if two put it in opposite orders, each by more than any stated margin, and it's otherwise too close to tell if one is within that margin. Signs are counted likewise. A percentage is null where the mean size is within the margin. Agreement between methods doesn't show that they're right.", "quantities": [{"quantity": "the donor level, at which it stops being positive, in eV below the conduction-band bottom", "methods_and_checks": ["Each member is one guest atom in a supercell at one k-point, corrected for the cell's size, and usually by a larger cell in r²SCAN, which in narrow gaps has four. With VASP its structures were searched for in PBEsol and relaxed in r²SCAN, with rVV10 where that is named. The hybrids HSE06 and DD-RSH-CAM, in our DFT code, start mainly from those and from each other's, and r²SCAN's levels are set against HSE06's band edges, so the three aren't independent. Spin–orbit coupling is left out. Where an element has several sites, members may be on different ones. A value that isn't settled is left out, and the members' own records have further doubts. On 104 measured levels r²SCAN was 14% of the gap off on average, which passed our mark. It missed on 3d metals on a site and in Ge. On 105 measured levels HSE06 was 13% of the gap off on average, which passed our mark. It missed on 3d metals on a site, on interstitials and in Ge. On 98 measured levels DD-RSH-CAM was 16% of the gap off on average, which passed our mark. It missed on 3d metals on a site, on interstitials, in Ge, on single acceptors, on interstitial hydrogen and on 3d metals. The tests of the method as it's run here weren't blind: the calculation, and our rules for which values count, were refined after results on those cases had been seen, though nothing was fitted to them. In earlier blind tests against measurement, all three passed our mark on hydrogen and missed it on single donors, and r²SCAN passed it on 3d metals and missed it on single acceptors. A level in the gap is never negative, so the tally of signs says nothing here."], "members": [{"member": "CdSe (P6_3mc)", "r²SCAN+rVV10": 1.14, "HSE06": 1.37, "DD-RSH-CAM": 1.97}, {"member": "CdTe (F-43m)", "note": "It isn't settled in DD-RSH-CAM.", "r²SCAN+rVV10": 1.28, "HSE06": 1.54}, {"member": "CdS (F-43m)", "r²SCAN": 1.39, "HSE06": 1.65, "DD-RSH-CAM": 2.26}, {"member": "CdS (P6_3mc)", "r²SCAN+rVV10": 1.57, "HSE06": 1.82, "DD-RSH-CAM": 2.42}, {"member": "Mg3CdTe4 (P-43m)", "r²SCAN+rVV10": 2.21, "HSE06": 2.44, "DD-RSH-CAM": 3.15}], "agreement": {"margin": 0.05, "all methods": {"on_each_member's_sign": {"agree": 5, "disagree": 0}, "on_each_pair's_order": {"agree": 9, "disagree": 0}}, "r²SCAN+rVV10 against HSE06": {"on_each_member's_sign": {"agree": 4, "disagree": 0}, "on_each_pair's_order": {"agree": 6, "disagree": 0}, "mean_difference": -0.243, "mean_absolute_difference_as_percent_of_the_mean_size": 13.5, "mean_absolute_difference_in_changes_between_members_as_percent_of_their_mean_size": 3.2}, "DD-RSH-CAM against HSE06": {"on_each_member's_sign": {"agree": 4, "disagree": 0}, "on_each_pair's_order": {"agree": 6, "disagree": 0}, "mean_difference": 0.63, "mean_absolute_difference_as_percent_of_the_mean_size": 34.6, "mean_absolute_difference_in_changes_between_members_as_percent_of_their_mean_size": 10.1}}}, {"quantity": "the acceptor level, at which it turns negative, in eV above the valence-band top", "methods_and_checks": ["Each member is one guest atom in a supercell at one k-point, corrected for the cell's size, and usually by a larger cell in r²SCAN, which in narrow gaps has four. With VASP its structures were searched for in PBEsol and relaxed in r²SCAN, with rVV10 where that is named. The hybrids HSE06 and DD-RSH-CAM, in our DFT code, start mainly from those and from each other's, and r²SCAN's levels are set against HSE06's band edges, so the three aren't independent. Spin–orbit coupling is left out. Where an element has several sites, members may be on different ones. A value that isn't settled is left out, and the members' own records have further doubts. On 104 measured levels r²SCAN was 14% of the gap off on average, which passed our mark. It missed on 3d metals on a site and in Ge. On 105 measured levels HSE06 was 13% of the gap off on average, which passed our mark. It missed on 3d metals on a site, on interstitials and in Ge. On 98 measured levels DD-RSH-CAM was 16% of the gap off on average, which passed our mark. It missed on 3d metals on a site, on interstitials, in Ge, on single acceptors, on interstitial hydrogen and on 3d metals. The tests of the method as it's run here weren't blind: the calculation, and our rules for which values count, were refined after results on those cases had been seen, though nothing was fitted to them. In earlier blind tests against measurement, all three passed our mark on hydrogen and missed it on single donors, and r²SCAN passed it on 3d metals and missed it on single acceptors. A level in the gap is never negative, so the tally of signs says nothing here."], "members": [{"member": "CdSe (P6_3mc)", "note": "None was found in each method."}, {"member": "CdTe (F-43m)", "r²SCAN+rVV10": 1.29, "HSE06": 1.22, "DD-RSH-CAM": 1.4}, {"member": "CdS (F-43m)", "note": "None was found in each method."}, {"member": "CdS (P6_3mc)", "note": "None was found in r²SCAN+rVV10 and HSE06.", "DD-RSH-CAM": 2.8}, {"member": "Mg3CdTe4 (P-43m)", "r²SCAN+rVV10": 1.92, "HSE06": 1.75, "DD-RSH-CAM": 2.0}], "agreement": {"margin": 0.05, "all methods": {"on_each_member's_sign": {"agree": 2, "disagree": 0}, "on_each_pair's_order": {"agree": 1, "disagree": 0}}, "r²SCAN+rVV10 against DD-RSH-CAM": {"on_each_member's_sign": {"agree": 2, "disagree": 0}, "on_each_pair's_order": {"agree": 1, "disagree": 0}, "mean_difference": -0.095, "mean_absolute_difference_as_percent_of_the_mean_size": 5.6, "mean_absolute_difference_in_changes_between_members_as_percent_of_their_mean_size": 5.0}, "HSE06 against DD-RSH-CAM": {"on_each_member's_sign": {"agree": 2, "disagree": 0}, "on_each_pair's_order": {"agree": 1, "disagree": 0}, "mean_difference": -0.215, "mean_absolute_difference_as_percent_of_the_mean_size": 12.6, "mean_absolute_difference_in_changes_between_members_as_percent_of_their_mean_size": 11.7}}}, {"quantity": "formation energy from the elements at 0 K, with the Fermi level in mid-gap, in eV", "methods_and_checks": ["The guest comes from its element at 0 K, and any atom that it replaces returns to its own, so no compound limits their chemical potentials. The Fermi level is in the middle of HSE06's gap, and each method has its own lowest charge there. The elements have r²SCAN's structures and magnetic orders in each method, but for weak moments and moves worth under 0.05 eV, and any change that r²SCAN found in a larger supercell is added in each. Unless it's noted otherwise, the r²SCAN and rev-vdW-DF2 values are VASP's, shifted by our DFT code's difference from it on single points in r²SCAN. The HSE06 value comes from the same code and supercells as its levels, with no dispersion forces. The rev-vdW-DF2 value comes from single points in VASP on r²SCAN's structures and spins, at each charge within 0.5 eV of the lowest in r²SCAN. HSE06's and rev-vdW-DF2's formation energies haven't been checked against measurements."], "members": [{"member": "CdSe (P6_3mc)", "note": "HSE06's value rests on elemental Rh, and a hybrid is poorly suited to a metal with partly filled d bands.", "r²SCAN+rVV10": 2.41, "HSE06": 1.77, "rev-vdW-DF2": 2.52}, {"member": "CdTe (F-43m)", "note": "HSE06's value rests on elemental Rh, and a hybrid is poorly suited to a metal with partly filled d bands.", "r²SCAN+rVV10": 2.1, "HSE06": 1.56, "rev-vdW-DF2": 2.15}, {"member": "CdS (F-43m)", "note": "HSE06's value rests on elemental Rh, and a hybrid is poorly suited to a metal with partly filled d bands.", "r²SCAN": 2.28, "HSE06": 1.75, "rev-vdW-DF2": 2.53}, {"member": "CdS (P6_3mc)", "note": "HSE06's value rests on elemental Rh, and a hybrid is poorly suited to a metal with partly filled d bands.", "r²SCAN+rVV10": 2.36, "HSE06": 1.73, "rev-vdW-DF2": 2.53}, {"member": "Mg3CdTe4 (P-43m)", "note": "HSE06's value rests on elemental Rh, and a hybrid is poorly suited to a metal with partly filled d bands.", "r²SCAN+rVV10": 2.33, "HSE06": 1.73, "rev-vdW-DF2": 2.47}], "agreement": {"margin": 0.1, "all methods": {"on_each_member's_sign": {"agree": 5, "disagree": 0}, "on_each_pair's_order": {"agree": 4, "disagree": 0, "too_close_to_tell": 6}}, "rev-vdW-DF2 against HSE06": {"on_each_member's_sign": {"agree": 5, "disagree": 0}, "on_each_pair's_order": {"agree": 4, "disagree": 0, "too_close_to_tell": 6}, "mean_difference": 0.732, "mean_absolute_difference_as_percent_of_the_mean_size": 42.9, "mean_absolute_difference_in_changes_between_members_as_percent_of_their_mean_size": null}, "r²SCAN+rVV10 against HSE06": {"on_each_member's_sign": {"agree": 4, "disagree": 0}, "on_each_pair's_order": {"agree": 3, "disagree": 0, "too_close_to_tell": 3}, "mean_difference": 0.603, "mean_absolute_difference_as_percent_of_the_mean_size": 35.5, "mean_absolute_difference_in_changes_between_members_as_percent_of_their_mean_size": 52.4}}}]}